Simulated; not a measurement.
{"material": "amorphous Ge₂₅In₁₄Se₃₂Te₂₉", "family": "infrared chalcogenide glasses", "design": {"base": "Se", "second": "Ge", "second_percent": 25, "third": "Te", "third_percent": 29, "fourth": "In", "fourth_percent": 14}, "nominal_atomic_percent": {"Ge": 25.0, "In": 14.0, "Se": 32.0, "Te": 29.0}, "method": "One cell of this glass, which learned potentials quenched from the melt and DFT then relaxed. One cell's values scatter about the glass's. The melts were cooled under a load, which was chosen to bring six trial glasses near their measured densities. So fast a quench leaves more disorder than a real glass has, and the composition may really crystallise or unmix. VASP then calculated the cells in r²SCAN+rVV10 at one k-point, without spin. A cell counts as relaxed if no force is over 0.15 eV/Å. A learned potential proposes how the ions follow a strain or a field, and directions in which it slides are pinned. That can leave one cell's modulus a fifth too high. The moduli are Voigt's averages, an upper bound. Neighbours are counted within 0.4 Å of the sum of their covalent radii but not across four-membered rings, and their means are over the atoms. The mean bond length averages each kind of bond's median. The formation energy is from the elements' crystals and molecules, whose runs had their own cutoff and k-meshes, with no correction. The electrons' responses are plain r²SCAN's. The spectrum is of independent electrons on a finer mesh, with the empty bands raised by HSE06's shift. Tauc's line is fitted where α is 100,000 to 400,000 per cm. The index is at 1550 nm, from that spectrum alone. The index leaves out the defects' absorption, below the Tauc gap or under 0.25 eV in r²SCAN. A nearly gapless cell's index can be a fifth from the others'.", "check_against_measurements": {"summary": "Against measurements on chalcogenide films and glasses, this method's mean error, and its root-mean-square error in a change, were: density 3% low and 4% (32 cases, and 1 with no value); Young's modulus 14% low and 20% (32 cases); index 7% high and 11% (18 cases); dielectric constant κ 4% high and 24% (8 cases, and 2 with no value); Tauc gap 22% low and 29% (27 cases). Over amorphous materials of all sorts, they were 1% high and 2% for 50 bond lengths, and 1% high and 13% for 53 coordination numbers. Between like materials the Tauc gap did no better than predicting no change. There were too few cases to judge dielectric constant κ. No formation energy or thermal conductivity was compared.", "properties": {"density": {"bar": "met", "least_change_taken_as_resolved": "10%"}, "Young's modulus": {"bar": "missed, with an error in a change of 20%, against a bar of 13% and 44% for predicting no change", "least_change_taken_as_resolved": "22%"}, "refractive index": {"bar": "missed, with an error in a change of 11%, against a bar of 3.5% and 22% for predicting no change", "least_change_taken_as_resolved": "13%"}, "mean bond length": {"bar": "missed, with an error in a change of 2.7% among films, against a bar of 2% and 22% for predicting no change", "least_change_taken_as_resolved": "4%"}, "mean coordination number": {"bar": "missed, with an error in a change of 13% (15% among films), against a bar of 10% and 69% for predicting no change", "least_change_taken_as_resolved": "17%"}}, "failed": {"Tauc gap, between like materials": "an error in a change of 29%, against a bar of 9% and 24% for predicting no change"}}, "atoms_in_the_cell": {"Ge": 25, "In": 14, "Se": 32, "Te": 29}, "density_g_per_cm3": 5.358, "youngs_modulus_gpa": 26.677, "mean_coordination": 3.08, "mean_bond_length_angstrom": 2.646, "formation_energy_ev_per_atom": -0.213, "static_dielectric_constant": 21.682, "refractive_index": 3.517, "tauc_gap_ev": 0.896, "bulk_modulus_gpa": 22.387, "shear_modulus_gpa": 10.249, "electronic_dielectric_constant": 10.808, "hse06_gap_between_levels_at_gamma_ev": 0.955, "failures": [], "structure_from_the_learned_potential": {"cubic_cell_side_angstrom": 14.357, "positions_angstrom": {"Ge": [[2.453, 8.178, 10.125], [9.3, 2.849, 8.025], [1.761, 11.057, 2.745], [10.147, 8.863, 11.93], [6.449, 0.009, 4.219], [12.887, 4.435, 6.576], [13.641, 11.326, 2.096], [0.877, 12.175, 8.741], [5.293, 7.019, 7.331], [8.738, 11.553, 4.778], [8.146, 12.922, 9.097], [6.809, 8.552, 0.622], [6.322, 10.822, 11.65], [2.092, 3.278, 9.718], [0.285, 10.101, 5.682], [1.535, 11.901, 11.199], [5.425, 1.89, 1.148], [5.969, 2.712, 7.283], [13.895, 4.626, 11.626], [8.996, 10.042, 0.527], [13.209, 2.497, 3.551], [2.349, 0.286, 2.941], [0.301, 0.889, 6.35], [11.876, 13.62, 13.426], [6.639, 8.242, 11.288]], "In": [[2.851, 9.655, 13.636], [9.627, 5.774, 6.383], [13.828, 8.458, 13.085], [3.949, 3.664, 4.024], [4.207, 14.328, 9.937], [7.564, 4.791, 14.134], [0.654, 7.606, 2.518], [8.108, 1.946, 11.163], [14.219, 0.795, 11.502], [5.133, 11.27, 7.044], [11.764, 8.384, 4.821], [8.854, 9.137, 8.042], [11.171, 2.755, 13.528], [9.284, 0.236, 1.541]], "Se": [[5.822, 2.982, 13.467], [2.812, 8.98, 2.079], [13.526, 13.35, 7.586], [13.529, 0.835, 14.123], [0.215, 7.781, 5.124], [6.068, 6.901, 13.33], [12.74, 10.964, 4.495], [6.683, 10.416, 8.976], [2.169, 11.377, 5.114], [10.096, 7.955, 14.085], [0.563, 1.654, 9.045], [4.596, 4.835, 6.52], [12.379, 2.845, 11.15], [9.769, 0.439, 13.142], [4.325, 2.574, 9.697], [3.062, 12.927, 7.978], [6.356, 2.818, 3.1], [1.939, 7.443, 12.613], [13.116, 8.944, 1.308], [11.129, 7.944, 7.336], [8.823, 7.51, 10.386], [7.514, 7.445, 6.446], [0.593, 11.071, 13.28], [3.455, 10.462, 10.837], [3.229, 12.696, 1.87], [12.359, 2.051, 5.911], [1.711, 3.761, 12.029], [7.342, 3.714, 9.161], [9.233, 4.191, 12.234], [10.894, 4.578, 8.38], [12.304, 8.883, 11.001], [2.379, 13.993, 11.962]], "Te": [[0.382, 4.936, 1.83], [6.478, 13.951, 11.551], [4.975, 6.649, 9.985], [9.037, 11.189, 12.081], [2.811, 1.986, 1.037], [6.151, 11.445, 4.361], [11.009, 12.204, 1.08], [10.433, 2.824, 1.885], [6.522, 13.9, 1.298], [1.07, 4.08, 4.455], [5.322, 10.644, 0.039], [8.394, 5.633, 2.301], [3.727, 8.811, 6.42], [9.469, 14.019, 4.374], [3.665, 0.886, 5.089], [11.526, 5.542, 4.286], [8.403, 3.137, 5.627], [13.938, 6.271, 9.594], [12.88, 5.7, 13.711], [6.388, 14.083, 7.429], [6.055, 7.177, 2.838], [0.034, 9.784, 8.231], [9.875, 11.621, 7.13], [12.515, 12.896, 11.057], [1.84, 5.371, 8.2], [3.941, 5.64, 1.918], [9.356, 9.332, 3.456], [10.079, 0.766, 9.293], [14.217, 14.257, 3.597]]}}, "structure_relaxed_by_dft": {"cubic_cell_side_angstrom": 14.408, "positions_angstrom": {"Ge": [[2.474, 8.247, 10.107], [9.256, 2.887, 8.013], [1.751, 10.968, 2.754], [10.232, 8.857, 12.012], [6.5, 14.378, 4.243], [12.869, 4.428, 6.644], [13.724, 11.317, 2.089], [0.825, 12.284, 8.748], [5.379, 7.098, 7.502], [8.855, 11.554, 4.805], [8.177, 12.942, 9.159], [6.846, 8.548, 0.764], [6.421, 10.855, 11.706], [2.107, 3.278, 9.702], [0.335, 10.121, 5.677], [1.527, 12.004, 11.188], [5.469, 1.838, 1.131], [5.855, 2.913, 7.352], [13.916, 4.622, 11.619], [9.04, 10.016, 0.597], [13.154, 2.585, 3.581], [2.222, 0.14, 2.892], [0.221, 0.897, 6.315], [11.909, 13.753, 13.482], [6.767, 8.266, 11.436]], "In": [[2.922, 9.738, 13.576], [9.64, 5.825, 6.382], [13.922, 8.527, 13.151], [3.735, 3.415, 3.626], [4.272, 14.379, 9.892], [7.577, 4.788, 14.227], [0.737, 7.568, 2.498], [8.125, 1.95, 11.219], [14.333, 0.903, 11.563], [5.205, 11.377, 7.145], [11.87, 8.373, 4.803], [8.979, 9.15, 8.185], [11.257, 2.835, 13.595], [9.298, 0.252, 1.565]], "Se": [[5.826, 2.975, 13.52], [2.877, 8.98, 2.019], [13.495, 13.449, 7.63], [13.568, 0.939, 14.192], [0.311, 7.796, 5.129], [6.097, 6.933, 13.451], [12.809, 10.936, 4.483], [6.742, 10.399, 9.087], [2.196, 11.435, 5.095], [10.068, 7.891, 14.135], [0.583, 1.659, 9.021], [4.639, 5.031, 6.542], [12.384, 2.858, 11.148], [9.816, 0.546, 13.19], [4.355, 2.611, 9.768], [2.989, 13.009, 7.98], [6.313, 2.815, 3.091], [1.953, 7.487, 12.635], [13.197, 8.929, 1.328], [11.239, 7.942, 7.333], [8.949, 7.49, 10.445], [7.554, 7.559, 6.526], [0.624, 11.133, 13.283], [3.467, 10.554, 10.844], [3.065, 12.676, 1.722], [12.306, 2.045, 5.941], [1.663, 3.67, 12.035], [7.352, 3.788, 9.204], [9.242, 4.202, 12.298], [10.878, 4.598, 8.408], [12.376, 8.907, 11.07], [2.431, 14.071, 11.964]], "Te": [[0.322, 4.897, 1.816], [6.478, 14.017, 11.641], [5.011, 6.75, 10.131], [9.123, 11.193, 12.125], [2.798, 1.941, 1.056], [6.259, 11.476, 4.393], [11.002, 12.354, 1.083], [10.467, 2.823, 1.909], [6.54, 13.894, 1.344], [1.093, 4.118, 4.501], [5.378, 10.639, 0.1], [8.407, 5.65, 2.356], [3.797, 8.907, 6.594], [9.624, 14.029, 4.416], [3.695, 0.688, 4.948], [11.574, 5.547, 4.299], [8.388, 3.233, 5.617], [14.014, 6.262, 9.591], [12.93, 5.706, 13.728], [6.361, 14.145, 7.515], [6.006, 7.108, 2.956], [0.016, 9.876, 8.232], [9.928, 11.653, 7.218], [12.579, 13.067, 11.092], [1.943, 5.418, 8.243], [3.99, 5.666, 1.808], [9.383, 9.257, 3.514], [10.03, 0.785, 9.279], [14.097, 14.348, 3.574]]}}, "run_times": ["melt and quench on a learned NEP in LAMMPS, and an anneal on PET-MAD-S 1.6, 6 runs (100 atoms): 721 to 1,173 s each on 4 vCPUs (AMD EPYC, Intel Xeon).", "r²SCAN+rVV10 relaxation in VASP, 6 runs (100 atoms): 494 to 1,760 s each on 16 vCPUs (AMD EPYC, Intel Xeon).", "r²SCAN response to a field in VASP, 4 runs (100 atoms): 1,304 to 3,728 s each on 16 vCPUs (AMD EPYC, Intel Xeon).", "r²SCAN+rVV10 force constants in VASP, 3 runs (100 atoms): 373 to 969 s each on 16 vCPUs (AMD EPYC, Intel Xeon).", "r²SCAN+rVV10 elastic constants in VASP, 6 runs (100 atoms): 627 to 1,784 s each on 16 vCPUs (AMD EPYC, Intel Xeon).", "HSE06 levels in VASP, 4 runs (100 atoms): 212 to 301 s each on 16 vCPUs (AMD EPYC).", "r²SCAN optical spectrum in VASP, 4 runs (100 atoms): 442 to 633 s each on 16 vCPUs (AMD EPYC, Intel Xeon).", "r²SCAN+rVV10 force constants in VASP, with no result: 342 s on 16 vCPUs (AMD EPYC)."]}